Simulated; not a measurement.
{"series": "A free film of TiO2, 6 layers of cations thick, with 4 in each, at its crystal's own lattice, doped with 1 × (1 Mg for Ti and 1 O vacancy) in the cell", "what_changes": "the phase and its face", "about": "These values are gathered from the members' own records, and the series may have further members that aren't given here. A pair of members is compared in the methods that have both. The methods disagree on it if two put it in opposite orders, each by more than any stated margin, and it's otherwise too close to tell if one is within that margin. Signs are counted likewise. A percentage is null where the mean size is within the margin. Agreement between methods doesn't show that they're right.", "quantities": [{"quantity": "the segregation energy from the middle to the top layer, in eV for each atom of the first-named dopant", "methods_and_checks": ["Single points, in VASP unless another code is named, on r²SCAN+rVV10 structures that the learned potential PET-MAD searched, at 0 K with static nuclei. One-shot HSE06 is HSE06's energy and levels on r²SCAN+rVV10's orbitals, without self-consistency. Each member is in the lowest form that was found to keep its phase and its dopants' depth, and their sites in those needn't be alike. r²SCAN+rVV10's segregation energies, against 4 estimated from annealed surfaces (Y in ZrO2 and Al2O3, Ca in MgO and Mg in Al2O3): 143% off on average (our mark is 50%), and 3 are too large in size; 4 of 4 have the right sign. This missed our marks. Their trends across dopants, and the solution energies, are unchecked. A search with twice the effort, from another seed, found a lower form, by over 0.05 eV a cell, in 3 of 35 of the dopants' depths that keep their phase. The largest gain was 1.05 eV a cell, or 70% of their mean solution energy."], "members": [{"member": "anatase (I4₁/amd), (101)", "r²SCAN+rVV10": -0.872, "r²SCAN": -0.728, "PBEsol": -0.668, "LDA": -0.889, "one-shot HSE06": -0.595}, {"member": "rutile (P4₂/mnm), (110)", "r²SCAN+rVV10": -0.507, "r²SCAN": -0.381, "PBEsol": -0.361, "LDA": -0.44, "one-shot HSE06": -0.248}], "agreement": {"margin": 0.03, "all methods": {"on_each_member's_sign": {"agree": 2, "disagree": 0}, "on_each_pair's_order": {"agree": 1, "disagree": 0}}, "r²SCAN against r²SCAN+rVV10": {"on_each_member's_sign": {"agree": 2, "disagree": 0}, "on_each_pair's_order": {"agree": 1, "disagree": 0}, "mean_difference": 0.135, "mean_absolute_difference_as_percent_of_the_mean_size": 19.6, "mean_absolute_difference_in_changes_between_members_as_percent_of_their_mean_size": 4.9}, "PBEsol against r²SCAN+rVV10": {"on_each_member's_sign": {"agree": 2, "disagree": 0}, "on_each_pair's_order": {"agree": 1, "disagree": 0}, "mean_difference": 0.175, "mean_absolute_difference_as_percent_of_the_mean_size": 25.4, "mean_absolute_difference_in_changes_between_members_as_percent_of_their_mean_size": 15.9}, "LDA against r²SCAN+rVV10": {"on_each_member's_sign": {"agree": 2, "disagree": 0}, "on_each_pair's_order": {"agree": 1, "disagree": 0}, "mean_difference": 0.025, "mean_absolute_difference_as_percent_of_the_mean_size": 6.1, "mean_absolute_difference_in_changes_between_members_as_percent_of_their_mean_size": 23.0}, "one-shot HSE06 against r²SCAN+rVV10": {"on_each_member's_sign": {"agree": 2, "disagree": 0}, "on_each_pair's_order": {"agree": 1, "disagree": 0}, "mean_difference": 0.268, "mean_absolute_difference_as_percent_of_the_mean_size": 38.9, "mean_absolute_difference_in_changes_between_members_as_percent_of_their_mean_size": 4.9}}}, {"quantity": "the segregation energy from the middle to the second layer, in eV for each atom of the first-named dopant", "methods_and_checks": ["Single points, in VASP unless another code is named, on r²SCAN+rVV10 structures that the learned potential PET-MAD searched, at 0 K with static nuclei. One-shot HSE06 is HSE06's energy and levels on r²SCAN+rVV10's orbitals, without self-consistency. Each member is in the lowest form that was found to keep its phase and its dopants' depth, and their sites in those needn't be alike. r²SCAN+rVV10's segregation energies, against 4 estimated from annealed surfaces (Y in ZrO2 and Al2O3, Ca in MgO and Mg in Al2O3): 143% off on average (our mark is 50%), and 3 are too large in size; 4 of 4 have the right sign. This missed our marks. Their trends across dopants, and the solution energies, are unchecked. A search with twice the effort, from another seed, found a lower form, by over 0.05 eV a cell, in 3 of 35 of the dopants' depths that keep their phase. The largest gain was 1.05 eV a cell, or 70% of their mean solution energy."], "members": [{"member": "anatase (I4₁/amd), (101)", "r²SCAN+rVV10": -0.102, "r²SCAN": -0.091, "PBEsol": -0.089, "LDA": -0.064, "one-shot HSE06": -0.03}, {"member": "rutile (P4₂/mnm), (110)", "r²SCAN+rVV10": 0.096, "r²SCAN": 0.073, "PBEsol": 0.076, "LDA": 0.182, "one-shot HSE06": 0.074}], "agreement": {"margin": 0.03, "all methods": {"on_each_member's_sign": {"agree": 1, "disagree": 0, "too_close_to_tell": 1}, "on_each_pair's_order": {"agree": 1, "disagree": 0}}, "r²SCAN against r²SCAN+rVV10": {"on_each_member's_sign": {"agree": 2, "disagree": 0}, "on_each_pair's_order": {"agree": 1, "disagree": 0}, "mean_difference": -0.006, "mean_absolute_difference_as_percent_of_the_mean_size": 17.2, "mean_absolute_difference_in_changes_between_members_as_percent_of_their_mean_size": 17.2}, "PBEsol against r²SCAN+rVV10": {"on_each_member's_sign": {"agree": 2, "disagree": 0}, "on_each_pair's_order": {"agree": 1, "disagree": 0}, "mean_difference": -0.0035, "mean_absolute_difference_as_percent_of_the_mean_size": 16.7, "mean_absolute_difference_in_changes_between_members_as_percent_of_their_mean_size": 16.7}, "LDA against r²SCAN+rVV10": {"on_each_member's_sign": {"agree": 2, "disagree": 0}, "on_each_pair's_order": {"agree": 1, "disagree": 0}, "mean_difference": 0.062, "mean_absolute_difference_as_percent_of_the_mean_size": 62.6, "mean_absolute_difference_in_changes_between_members_as_percent_of_their_mean_size": 24.2}, "one-shot HSE06 against r²SCAN+rVV10": {"on_each_member's_sign": {"agree": 1, "disagree": 0, "too_close_to_tell": 1}, "on_each_pair's_order": {"agree": 1, "disagree": 0}, "mean_difference": 0.025, "mean_absolute_difference_as_percent_of_the_mean_size": 47.5, "mean_absolute_difference_in_changes_between_members_as_percent_of_their_mean_size": 47.5}}}, {"quantity": "the segregation energy from the second to the top layer, in eV for each atom of the first-named dopant", "methods_and_checks": ["Single points, in VASP unless another code is named, on r²SCAN+rVV10 structures that the learned potential PET-MAD searched, at 0 K with static nuclei. One-shot HSE06 is HSE06's energy and levels on r²SCAN+rVV10's orbitals, without self-consistency. Each member is in the lowest form that was found to keep its phase and its dopants' depth, and their sites in those needn't be alike. r²SCAN+rVV10's segregation energies, against 4 estimated from annealed surfaces (Y in ZrO2 and Al2O3, Ca in MgO and Mg in Al2O3): 143% off on average (our mark is 50%), and 3 are too large in size; 4 of 4 have the right sign. This missed our marks. Their trends across dopants, and the solution energies, are unchecked. A search with twice the effort, from another seed, found a lower form, by over 0.05 eV a cell, in 3 of 35 of the dopants' depths that keep their phase. The largest gain was 1.05 eV a cell, or 70% of their mean solution energy."], "members": [{"member": "anatase (I4₁/amd), (101)", "r²SCAN+rVV10": -0.77, "r²SCAN": -0.637, "PBEsol": -0.579, "LDA": -0.826, "one-shot HSE06": -0.565}, {"member": "rutile (P4₂/mnm), (110)", "r²SCAN+rVV10": -0.602, "r²SCAN": -0.454, "PBEsol": -0.437, "LDA": -0.622, "one-shot HSE06": -0.323}], "agreement": {"margin": 0.03, "all methods": {"on_each_member's_sign": {"agree": 2, "disagree": 0}, "on_each_pair's_order": {"agree": 1, "disagree": 0}}, "r²SCAN against r²SCAN+rVV10": {"on_each_member's_sign": {"agree": 2, "disagree": 0}, "on_each_pair's_order": {"agree": 1, "disagree": 0}, "mean_difference": 0.14, "mean_absolute_difference_as_percent_of_the_mean_size": 20.5, "mean_absolute_difference_in_changes_between_members_as_percent_of_their_mean_size": 8.9}, "PBEsol against r²SCAN+rVV10": {"on_each_member's_sign": {"agree": 2, "disagree": 0}, "on_each_pair's_order": {"agree": 1, "disagree": 0}, "mean_difference": 0.178, "mean_absolute_difference_as_percent_of_the_mean_size": 25.9, "mean_absolute_difference_in_changes_between_members_as_percent_of_their_mean_size": 15.5}, "LDA against r²SCAN+rVV10": {"on_each_member's_sign": {"agree": 2, "disagree": 0}, "on_each_pair's_order": {"agree": 1, "disagree": 0}, "mean_difference": -0.038, "mean_absolute_difference_as_percent_of_the_mean_size": 5.5, "mean_absolute_difference_in_changes_between_members_as_percent_of_their_mean_size": 21.4}, "one-shot HSE06 against r²SCAN+rVV10": {"on_each_member's_sign": {"agree": 2, "disagree": 0}, "on_each_pair's_order": {"agree": 1, "disagree": 0}, "mean_difference": 0.242, "mean_absolute_difference_as_percent_of_the_mean_size": 35.3, "mean_absolute_difference_in_changes_between_members_as_percent_of_their_mean_size": 44.0}}}, {"quantity": "the solution energy in the middle, against the dopants' and the host's own compounds, in eV for each atom of the first-named dopant", "methods_and_checks": ["Single points, in VASP unless another code is named, on r²SCAN+rVV10 structures that the learned potential PET-MAD searched, at 0 K with static nuclei. One-shot HSE06 is HSE06's energy and levels on r²SCAN+rVV10's orbitals, without self-consistency. Each member is in the lowest form that was found to keep its phase and its dopants' depth, and their sites in those needn't be alike. r²SCAN+rVV10's segregation energies, against 4 estimated from annealed surfaces (Y in ZrO2 and Al2O3, Ca in MgO and Mg in Al2O3): 143% off on average (our mark is 50%), and 3 are too large in size; 4 of 4 have the right sign. This missed our marks. Their trends across dopants, and the solution energies, are unchecked. A search with twice the effort, from another seed, found a lower form, by over 0.05 eV a cell, in 3 of 35 of the dopants' depths that keep their phase. The largest gain was 1.05 eV a cell, or 70% of their mean solution energy."], "members": [{"member": "anatase (I4₁/amd), (101)", "r²SCAN+rVV10": 1.607, "r²SCAN": 1.457, "PBEsol": 1.413, "LDA": 1.626, "one-shot HSE06": 1.316}, {"member": "rutile (P4₂/mnm), (110)", "r²SCAN+rVV10": 1.622, "r²SCAN": 1.501, "PBEsol": 1.407, "LDA": 1.472, "one-shot HSE06": 1.384}], "agreement": {"margin": 0.03, "all methods": {"on_each_member's_sign": {"agree": 2, "disagree": 0}, "on_each_pair's_order": {"agree": 0, "disagree": 1}}, "r²SCAN against r²SCAN+rVV10": {"on_each_member's_sign": {"agree": 2, "disagree": 0}, "on_each_pair's_order": {"agree": 0, "disagree": 0, "too_close_to_tell": 1}, "mean_difference": -0.136, "mean_absolute_difference_as_percent_of_the_mean_size": 8.4, "mean_absolute_difference_in_changes_between_members_as_percent_of_their_mean_size": null}, "PBEsol against r²SCAN+rVV10": {"on_each_member's_sign": {"agree": 2, "disagree": 0}, "on_each_pair's_order": {"agree": 0, "disagree": 0, "too_close_to_tell": 1}, "mean_difference": -0.205, "mean_absolute_difference_as_percent_of_the_mean_size": 12.7, "mean_absolute_difference_in_changes_between_members_as_percent_of_their_mean_size": null}, "LDA against r²SCAN+rVV10": {"on_each_member's_sign": {"agree": 2, "disagree": 0}, "on_each_pair's_order": {"agree": 0, "disagree": 0, "too_close_to_tell": 1}, "mean_difference": -0.0655, "mean_absolute_difference_as_percent_of_the_mean_size": 5.2, "mean_absolute_difference_in_changes_between_members_as_percent_of_their_mean_size": null}, "one-shot HSE06 against r²SCAN+rVV10": {"on_each_member's_sign": {"agree": 2, "disagree": 0}, "on_each_pair's_order": {"agree": 0, "disagree": 0, "too_close_to_tell": 1}, "mean_difference": -0.265, "mean_absolute_difference_as_percent_of_the_mean_size": 16.4, "mean_absolute_difference_in_changes_between_members_as_percent_of_their_mean_size": null}}}, {"quantity": "the solution energy in the top layer, against the dopants' and the host's own compounds, in eV for each atom of the first-named dopant", "methods_and_checks": ["Single points, in VASP unless another code is named, on r²SCAN+rVV10 structures that the learned potential PET-MAD searched, at 0 K with static nuclei. One-shot HSE06 is HSE06's energy and levels on r²SCAN+rVV10's orbitals, without self-consistency. Each member is in the lowest form that was found to keep its phase and its dopants' depth, and their sites in those needn't be alike. r²SCAN+rVV10's segregation energies, against 4 estimated from annealed surfaces (Y in ZrO2 and Al2O3, Ca in MgO and Mg in Al2O3): 143% off on average (our mark is 50%), and 3 are too large in size; 4 of 4 have the right sign. This missed our marks. Their trends across dopants, and the solution energies, are unchecked. A search with twice the effort, from another seed, found a lower form, by over 0.05 eV a cell, in 3 of 35 of the dopants' depths that keep their phase. The largest gain was 1.05 eV a cell, or 70% of their mean solution energy."], "members": [{"member": "anatase (I4₁/amd), (101)", "r²SCAN+rVV10": 0.735, "r²SCAN": 0.729, "PBEsol": 0.745, "LDA": 0.736, "one-shot HSE06": 0.72}, {"member": "rutile (P4₂/mnm), (110)", "r²SCAN+rVV10": 1.115, "r²SCAN": 1.12, "PBEsol": 1.045, "LDA": 1.032, "one-shot HSE06": 1.135}], "agreement": {"margin": 0.03, "all methods": {"on_each_member's_sign": {"agree": 2, "disagree": 0}, "on_each_pair's_order": {"agree": 1, "disagree": 0}}, "r²SCAN against r²SCAN+rVV10": {"on_each_member's_sign": {"agree": 2, "disagree": 0}, "on_each_pair's_order": {"agree": 1, "disagree": 0}, "mean_difference": -0.0005, "mean_absolute_difference_as_percent_of_the_mean_size": 0.6, "mean_absolute_difference_in_changes_between_members_as_percent_of_their_mean_size": 2.9}, "PBEsol against r²SCAN+rVV10": {"on_each_member's_sign": {"agree": 2, "disagree": 0}, "on_each_pair's_order": {"agree": 1, "disagree": 0}, "mean_difference": -0.03, "mean_absolute_difference_as_percent_of_the_mean_size": 4.3, "mean_absolute_difference_in_changes_between_members_as_percent_of_their_mean_size": 21.1}, "LDA against r²SCAN+rVV10": {"on_each_member's_sign": {"agree": 2, "disagree": 0}, "on_each_pair's_order": {"agree": 1, "disagree": 0}, "mean_difference": -0.041, "mean_absolute_difference_as_percent_of_the_mean_size": 4.5, "mean_absolute_difference_in_changes_between_members_as_percent_of_their_mean_size": 22.1}, "one-shot HSE06 against r²SCAN+rVV10": {"on_each_member's_sign": {"agree": 2, "disagree": 0}, "on_each_pair's_order": {"agree": 1, "disagree": 0}, "mean_difference": 0.0025, "mean_absolute_difference_as_percent_of_the_mean_size": 1.9, "mean_absolute_difference_in_changes_between_members_as_percent_of_their_mean_size": 9.2}}}, {"quantity": "the change in the top's vacuum level over the bottom's, with the dopants in the top layer, in eV", "methods_and_checks": ["Single points, in VASP unless another code is named, on r²SCAN+rVV10 structures that the learned potential PET-MAD searched, at 0 K with static nuclei. One-shot HSE06 is HSE06's energy and levels on r²SCAN+rVV10's orbitals, without self-consistency. Each member is in the lowest form that was found to keep its phase and its dopants' depth, and their sites in those needn't be alike. It hasn't been checked against measurements. A search with twice the effort, from another seed, found a lower form, by over 0.05 eV a cell, in 3 of 35 of the dopants' depths that keep their phase. The largest gain was 1.05 eV a cell, or 70% of their mean solution energy. A doped film often has several nearly tied forms, and which is lowest can change the vacuum's step by 1 eV, or as much as its whole size."], "members": [{"member": "anatase (I4₁/amd), (101)", "r²SCAN+rVV10": -0.51, "r²SCAN": -0.52, "PBEsol": -0.51, "LDA": -0.51}, {"member": "rutile (P4₂/mnm), (110)", "r²SCAN+rVV10": -0.57, "r²SCAN": -0.57, "PBEsol": -0.55, "LDA": -0.54}], "agreement": {"margin": 0.05, "all methods": {"on_each_member's_sign": {"agree": 2, "disagree": 0}, "on_each_pair's_order": {"agree": 0, "disagree": 0, "too_close_to_tell": 1}}, "r²SCAN against r²SCAN+rVV10": {"on_each_member's_sign": {"agree": 2, "disagree": 0}, "on_each_pair's_order": {"agree": 0, "disagree": 0, "too_close_to_tell": 1}, "mean_difference": -0.005, "mean_absolute_difference_as_percent_of_the_mean_size": 0.9, "mean_absolute_difference_in_changes_between_members_as_percent_of_their_mean_size": 16.7}, "PBEsol against r²SCAN+rVV10": {"on_each_member's_sign": {"agree": 2, "disagree": 0}, "on_each_pair's_order": {"agree": 0, "disagree": 0, "too_close_to_tell": 1}, "mean_difference": 0.01, "mean_absolute_difference_as_percent_of_the_mean_size": 1.9, "mean_absolute_difference_in_changes_between_members_as_percent_of_their_mean_size": 33.3}, "LDA against r²SCAN+rVV10": {"on_each_member's_sign": {"agree": 2, "disagree": 0}, "on_each_pair's_order": {"agree": 0, "disagree": 0, "too_close_to_tell": 1}, "mean_difference": 0.015, "mean_absolute_difference_as_percent_of_the_mean_size": 2.8, "mean_absolute_difference_in_changes_between_members_as_percent_of_their_mean_size": 50.0}}}]}